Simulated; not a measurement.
{"title": "CH₃* → CH₂* + H*, at two neighbouring atoms of a step's edge (C–CH₃ and bare C) on otherwise H-covered 4H-SiC(0001) with bilayer steps", "sort": "decomposition of an adsorbed fragment", "process": "epitaxy on 4H-SiC from the vapour, or its doping, pretreatment or contamination", "equation": "CH₃* → CH₂* + H*", "surface": "H-covered 4H-SiC(0001) with bilayer steps: the face that ends in Si, with a strip of the top bilayer, four zigzag chains wide, that runs along ⟨11-20⟩ and repeats every eight. The slab is two atomic layers thinner between the strips. The site is at the edge that ends in atoms with one dangling bond each. At the other edge, a top atom of Si is bonded to the lower terrace, and one of C bears two H. The terraces are far narrower than an off-axis wafer's, and only one of the polytype's two sorts of bilayer is on top. Each dangling bond bears H, except at the reacting site. The site is two neighbouring atoms of a step's edge (C and C), of which the first bears CH₃ and the second nothing. What it costs to uncover a site isn't counted. In the equation, * marks a group on the surface.", "series": [{"series": "decomposition of an adsorbed fragment, as the face changes (reaction: CH₃* → CH₂* + H*; crystal: 4H-SiC; cover of the other sites: H; other atom's group: nothing)", "what_changes": "the face", "here": "(0001) with bilayer steps, at two neighbouring atoms of a step's edge (C–CH₃ and bare C)"}, {"series": "decomposition of an adsorbed fragment, as the reaction changes (crystal: 4H-SiC; face: (0001) with bilayer steps; cover of the other sites: H; site: two neighbouring atoms of a step's edge; other atom's group: nothing)", "what_changes": "the reaction", "here": "CH₃* → CH₂* + H*, at two neighbouring atoms of a step's edge (C–CH₃ and bare C)"}], "method": {"slab": "The slab has 6 atomic layers, and was built at the bulk's r²SCAN+rVV10 lattice constants. Its lowest two layers are held, as is the underside's ending of H. The top's reconstruction and cover were chosen, and weren't tested against others. For this record DFT relaxed all but the 96 held atoms of the slab's 226 (Si₈₀C₈₁H₆₅), in a periodic cell of 12.30 by 21.30 Å at 90° (2.62 nm²) that is 20 Å high.", "dft": "Plane-wave PAW DFT in our DFT code, with a cutoff of 510 eV (around which the plane waves fade out), the single k-point (0.25, 0.25), Gaussian smearing of 0.02 eV and a dipole correction. Structures were converged on r²SCAN+rVV10's own forces, to 0.03 eV/Å unless a doubt says otherwise, by our optimiser, in which a learned potential only chooses the next point. Each energy is then a single point with a search for lower electronic states, magnetic ones included. The values in HSE06-D3(BJ), rev-vdW-DF2, RPBE and ωB97M-V are such single points on r²SCAN+rVV10's structures, and not those methods' own minima or saddles. RPBE has no dispersion term, so can put a state that dispersion binds, as it does a large adsorbed molecule, far too high.", "search": "Paths were searched with the potential PET-MAD (PET-MAD-S 1.6, learned from r²SCAN without spin), with D3(BJ) added. From 1 choice of reacting atoms it relaxed 95 poses with the bonds half made, tried to climb from 1 of them to saddles, and drove the bonds from 10 other starts, and found 11 paths, repeats included. One of the lowest paths was then tried in DFT. Each saddle has a negative curvature in DFT, and was followed down on both sides. A lower path, or another reaction altogether, may exist.", "clusters": "A value “on a cluster” is the slab's in ωB97M-V, plus the named method's less ωB97M-V's on C4H15Si3, which is cut from each structure around the reacting atoms, with H on its 10 cut bonds. A gas is its own cluster. Those runs are our DFT code's, all-electron and scalar-relativistic, with the functionals in x2c-TZVPPall with added diffuse functions, and with no counterpoise correction. CCSD(T) is on restricted Hartree–Fock orbitals, with a frozen core and frozen natural orbitals, in x2c-TZVPPall, and MP2 adds the step to x2c-QZVPPall with diffuse functions, without extrapolating. Whatever the cluster leaves out, such as most of a molecule's binding by dispersion, stays the hybrid's. As a test of the cut, the change from r²SCAN+rVV10 to ωB97M-V in the barrier differs by 0.00 eV between cluster and slab, or 0% of that value.", "zero_point_terms": "They are harmonic, from the vibrations of 11 atoms at and around the reacting bonds, with all the others held. Each is for r²SCAN+rVV10's own states, and needn't suit a method whose value is between others.", "warnings": "The optimiser's points go through the program's interface for dynamics, which can warn of a trajectory's energy whenever the search jumps to an unrelated structure. A real change of electronic state at a given structure shows against its single point, and is then listed as a doubt."}, "known_errors": ["This sort of step missed our check against measurements. Against a barrier that we estimated from the measured lifetime of SiH₃ on Si(001) and an assumed prefactor, with zero-point terms added and the lowest of our mechanisms, r²SCAN+rVV10 was 0.34 eV too low (36% of its size). On the same structures the error was 0.34 eV (37%) in HSE06-D3(BJ), 0.53 eV (56%) in rev-vdW-DF2, 0.40 eV (43%) in RPBE.", "In 94 random steps of this kind, a second search with two to four times the tries found a path more than 0.1 eV lower, or one with no barrier, in 6, where barriers averaged 1.0 eV. Six slower ones hadn't ended, and neither search can find a mechanism that wasn't among its routes.", "On our structures, mostly of non-metals, VASP's single points repeated 133 of r²SCAN+rVV10's barriers to 0.008 eV on average (1% of their mean size), and 159 reaction energies to 0.012 eV (1%). A finer k-mesh moved such values by under 0.01 eV on average (under 1%), and by 0.17 eV at most.", "Energies are electronic ones, extrapolated to no smearing, with no zero-point, thermal or entropy terms and no spin–orbit coupling. They hold for this slab and coverage, and the slab's size wasn't varied for this case."], "reacting_bonds": {"site_and_mechanism": "the group's H moves to a surface C atom that is two bonds from its site", "bonds_to_form": ["H226–C31"], "bonds_to_break": ["C223–H226"]}, "outcome": "One saddle was found on the path.", "values": [{"quantity": "barrier", "definition": "The energy of the saddle less that of the surface before the step.", "eV": {"r²SCAN+rVV10": 1.32, "CCSD(T) on a cluster": 1.47, "HSE06-D3(BJ)": 1.35, "rev-vdW-DF2": 1.2, "RPBE": 1.26, "ωB97M-V": 1.47}, "agreement": "The slab's 4 methods with dispersion span 0.27 eV, or 20% of r²SCAN+rVV10's value.", "zero_point_term_to_add_eV": {"r²SCAN+rVV10": -0.16}}, {"quantity": "reverse barrier", "definition": "The energy of the saddle less that of the path's end.", "eV": {"r²SCAN+rVV10": 1.6, "CCSD(T) on a cluster": 1.76, "HSE06-D3(BJ)": 1.62, "rev-vdW-DF2": 1.43, "RPBE": 1.47, "ωB97M-V": 1.78}, "agreement": "The slab's 4 methods with dispersion span 0.35 eV, or 22% of r²SCAN+rVV10's value.", "zero_point_term_to_add_eV": {"r²SCAN+rVV10": -0.09}}, {"quantity": "reaction energy", "definition": "The energy of the path's end less that of the surface before the step. It's negative where the step releases energy. The product is the minimum in which this path ends, and may not be the lowest.", "eV": {"r²SCAN+rVV10": -0.28, "CCSD(T) on a cluster": -0.29, "HSE06-D3(BJ)": -0.27, "rev-vdW-DF2": -0.24, "RPBE": -0.21, "ωB97M-V": -0.31}, "agreement": "The slab's 4 methods with dispersion agree on the sign, and span 0.07 eV, or 25% of r²SCAN+rVV10's value. RPBE, without dispersion, has the same sign as r²SCAN+rVV10.", "zero_point_term_to_add_eV": {"r²SCAN+rVV10": -0.07}}], "rate_constants": {"about": "log₁₀ of rates in s⁻¹ over one saddle at one site, by harmonic transition-state theory. Each takes its method's energies, and r²SCAN+rVV10's quantum vibrations of the atoms that the zero-point terms cover, with those under 50 cm⁻¹ raised to that. The spread is that of the methods with dispersion. It isn't the whole error, since tunnelling, other paths, anharmonic motion and the other atoms' entropy are left out. None is given where a barrier is too low for the theory, or from a molecule that the method binds by under 3kT. They haven't been checked against measurements, and aren't rates of growth or etching.", "tables": [{"of": "From the surface before the step over the saddle.", "rates": [{"celsius": 1100, "log10_per_second": {"r²SCAN+rVV10": 8.3, "CCSD(T) on a cluster": 7.8, "HSE06-D3(BJ)": 8.2, "rev-vdW-DF2": 8.8, "RPBE": 8.6, "ωB97M-V": 7.8}, "spread_in_decades": 1.0}, {"celsius": 1350, "log10_per_second": {"r²SCAN+rVV10": 9.0, "CCSD(T) on a cluster": 8.6, "HSE06-D3(BJ)": 9.0, "rev-vdW-DF2": 9.4, "RPBE": 9.2, "ωB97M-V": 8.6}, "spread_in_decades": 0.8}, {"celsius": 1600, "log10_per_second": {"r²SCAN+rVV10": 9.6, "CCSD(T) on a cluster": 9.2, "HSE06-D3(BJ)": 9.5, "rev-vdW-DF2": 9.9, "RPBE": 9.7, "ωB97M-V": 9.2}, "spread_in_decades": 0.7}]}, {"of": "Backwards from the path's end over the saddle.", "rates": [{"celsius": 1100, "log10_per_second": {"r²SCAN+rVV10": 7.0, "CCSD(T) on a cluster": 6.4, "HSE06-D3(BJ)": 6.9, "rev-vdW-DF2": 7.6, "RPBE": 7.5, "ωB97M-V": 6.3}, "spread_in_decades": 1.3}, {"celsius": 1350, "log10_per_second": {"r²SCAN+rVV10": 7.9, "CCSD(T) on a cluster": 7.4, "HSE06-D3(BJ)": 7.8, "rev-vdW-DF2": 8.4, "RPBE": 8.3, "ωB97M-V": 7.3}, "spread_in_decades": 1.1}, {"celsius": 1600, "log10_per_second": {"r²SCAN+rVV10": 8.5, "CCSD(T) on a cluster": 8.1, "HSE06-D3(BJ)": 8.5, "rev-vdW-DF2": 9.0, "RPBE": 8.9, "ωB97M-V": 8.0}, "spread_in_decades": 1.0}]}]}, "states": {"about": "All of these are r²SCAN+rVV10's, unless a key names another method. An atom's number is its place in the cell, and a bonded neighbour is any atom within about 1.3 times the sum of the covalent radii, which at a saddle can be a mere contact. Energies count from the surface before the step, with any arriving gas far away. An imaginary wavenumber is from DFT's curvature along a direction that the optimiser's model gave, so its size is a lower limit. Stiff vibrations are the harmonic ones above 1300 cm⁻¹, of the atoms around the reacting bonds alone. Bader's charges are left out where their basins were doubtful, and on a slab with covalent bonds between like atoms, where their signs can mislead. Löwdin's are on another scale, and are too positive by the electrons that their orbitals miss, as their mean shows. Atoms' moments are Hirshfeld's. A slab's gap and edges are those of the whole thin slab at its k-points, surface states and underside included, so they aren't the material's own. Those points omit Γ, so they can overstate even the slab's gap, and serve only to compare states. The dipole is the whole cell's, and is positive where its positive end is on top.", "in_order": [{"state": "the surface before the step", "is": "a minimum", "energy_eV": 0.0, "lengths_Å": {"H226–C31": 3.09, "C223–H226": 1.09}, "stiff_vibrations_per_cm": [1402, 1485, 1496, 2171, 2182, 3020, 3089, 3122], "bonded_neighbours_Å": {"C31": "Si16 1.85, Si47 1.85, Si15 1.85", "C223": "H224 1.09, H226 1.09, H225 1.09, C30 1.56", "H226": "C223 1.09"}, "loewdin_charges_e": {"C31": -0.78, "C223": -0.45, "H226": 0.19, "mean of all atoms": 0.04}, "moments_muB": {"cell": 1.0, "C31": 0.61}, "gap_eV": {"r²SCAN+rVV10": 1.69, "HSE06-D3(BJ)": 2.39}, "band_edges_from_the_vacuum_eV": {"r²SCAN+rVV10": {"highest_filled": -5.92, "lowest_empty": -4.24}, "HSE06-D3(BJ)": {"highest_filled": -6.3, "lowest_empty": -3.92}}, "dipole_e_Å": -2.37}, {"state": "the path's start", "is": "a minimum", "energy_eV": 0.0, "lengths_Å": {"H226–C31": 2.91, "C223–H226": 1.09}}, {"state": "the saddle", "is": "a saddle", "energy_eV": 1.32, "lengths_Å": {"H226–C31": 1.48, "C223–H226": 1.48}, "angles_deg": {"C223–H226–C31": 141}, "imaginary_wavenumber_per_cm": 1933, "stiff_vibrations_per_cm": [1428, 1468, 2172, 2181, 3060, 3190], "bonded_neighbours_Å": {"C31": "Si15 1.86, Si47 1.87, Si16 1.88", "C223": "H224 1.08, H225 1.09, C30 1.51, Si15 2.42", "H226": "none"}, "loewdin_charges_e": {"C31": -0.86, "C223": -0.35, "H226": 0.16, "mean of all atoms": 0.04}, "moments_muB": {"cell": 1.0, "C31": 0.32, "C223": 0.32}, "gap_eV": {"r²SCAN+rVV10": 1.45, "HSE06-D3(BJ)": 2.11}, "dipole_e_Å": -2.35}, {"state": "the path's end", "is": "a minimum", "energy_eV": -0.28, "lengths_Å": {"H226–C31": 1.1, "C223–H226": 3.09}, "stiff_vibrations_per_cm": [1476, 2172, 2181, 3012, 3119, 3264], "bonded_neighbours_Å": {"C31": "H226 1.10, Si16 1.87, Si15 1.88, Si47 1.88", "C223": "H224 1.08, H225 1.09, C30 1.48", "H226": "C31 1.10"}, "loewdin_charges_e": {"C31": -0.94, "C223": -0.32, "H226": 0.21, "mean of all atoms": 0.04}, "moments_muB": {"cell": 1.0, "C223": 0.61}, "gap_eV": {"r²SCAN+rVV10": 2.21, "HSE06-D3(BJ)": 2.82}, "dipole_e_Å": -2.36}]}, "structures": {"about": "Positions in Å of the reacting groups and the atoms that hold them, with the vacuum along +z. The slab is periodic in its plane, so two bonded atoms may be printed a cell apart. The minima and saddles are r²SCAN+rVV10's.", "the path's start": "Si15 6.14 8.72 12.76; Si16 9.24 8.77 12.76; C30 4.62 9.66 12.21; C31 7.68 9.48 12.06; Si47 7.69 9.75 10.24; C223 4.70 10.92 13.13; H224 4.12 11.76 12.78; H225 4.34 10.67 14.13; H226 5.73 11.28 13.25", "the saddle": "Si15 6.15 8.58 12.72; Si16 9.18 8.83 12.77; C30 4.68 9.62 12.17; C31 7.58 9.59 12.13; Si47 7.66 9.76 10.27; C223 5.21 10.79 12.96; H224 4.98 11.81 12.66; H225 5.19 10.67 14.05; H226 6.65 10.60 12.67", "the path's end": "Si15 6.16 8.73 12.75; Si16 9.22 8.76 12.75; C30 4.61 9.66 12.18; C31 7.68 9.62 12.13; Si47 7.69 9.74 10.25; C223 4.61 10.86 13.04; H224 4.60 11.88 12.69; H225 4.63 10.73 14.12; H226 7.66 10.63 12.56"}, "run_times": ["relaxations with the learned potential PET-MAD and D3(BJ) (226 atoms): 63 s on 8 vCPUs (AMD EPYC).", "search for the step's paths with the learned potential PET-MAD and D3(BJ) (226 atoms): 809 s on 16 vCPUs (AMD EPYC).", "r²SCAN+rVV10 relaxation in our DFT code, with the learned potential PET-MAD choosing the steps (226 atoms): 206 s on 16 vCPUs (AMD EPYC).", "r²SCAN+rVV10 single point in our DFT code, with a search for lower electronic states, 4 runs (226 atoms): 129 to 225 s each on 16 vCPUs (AMD EPYC).", "r²SCAN+rVV10 search for saddles and their ends in our DFT code, with the learned potential PET-MAD choosing the steps (226 atoms): 1,123 s on 16 vCPUs (AMD EPYC).", "rev-vdW-DF2 single point in our DFT code, with a search for lower electronic states (226 atoms): 118 s on 16 vCPUs (AMD EPYC).", "RPBE single point in our DFT code, with a search for lower electronic states (226 atoms): 88 s on 16 vCPUs (AMD EPYC).", "HSE06-D3(BJ) single point in our DFT code, with a search for lower electronic states (226 atoms): 23 s on one H200.", "ωB97M-V single point in our DFT code, with a search for lower electronic states (226 atoms): 89 s on one H200.", "rev-vdW-DF2 single points on 2 structures in our DFT code, with a search for lower electronic states (226 atoms): 428 s on 16 vCPUs (Intel Xeon).", "RPBE single points on 2 structures in our DFT code, with a search for lower electronic states (226 atoms): 261 s on 16 vCPUs (AMD EPYC).", "HSE06-D3(BJ) single points on 2 structures in our DFT code, with a search for lower electronic states (226 atoms): 43 s on one H200.", "ωB97M-V single points on 2 structures in our DFT code, with a search for lower electronic states (226 atoms): 154 s on one H200.", "r²SCAN+rVV10 force constants by finite differences in our DFT code, 3 runs (226 atoms): 1,705 to 2,218 s each on 16 vCPUs (AMD EPYC).", "single points of a molecule or a capped cluster in HSE06-D3(BJ), ωB97M-V, r²SCAN+rVV10, in a triple-zeta basis, in our DFT code, 3 runs (22 atoms): 21 to 25 s each on 8 vCPUs (AMD EPYC).", "CCSD(T) of a molecule or a capped cluster in a triple-zeta basis, with MP2 in a quadruple-zeta one, in our DFT code, 3 runs (22 atoms): 206 to 303 s each on 16 vCPUs (AMD EPYC)."]}